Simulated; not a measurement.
{"formula": "SrAu2Al2", "space_group": "I4/mmm", "property": "electric field gradients and quadrupole couplings", "method": {"name": "r²SCAN", "program": "dft", "known_error": "These runs use's own PAW data, which differ from the ground state's."}, "notes": ["The gradients are for atoms at rest. Vzz is the tensor's principal value of largest size. A coupling is the size of eQVzz/h, for the isotope's tabulated quadrupole moment Q (Stone, IAEA, INDC(NDS)-0833, 2021).", "Spin–orbit coupling is left out, which can move the gradients at and beside Au. In our tests it moved some heavy elements' by next to nothing, and Bi's in Bi₂Se₃ by over half."], "caution": "Some of these results are doubtful; see the notes after them.", "values": {"sites": {"Sr": {"Vzz_1e21_V_per_m2": 3.85, "asymmetry": 0.0, "isotope": "87Sr", "quadrupole_coupling_size_MHz": 28.4, "highest_NQR_line_MHz": 4.73}, "Au": {"Vzz_1e21_V_per_m2": 0.92, "asymmetry": 0.0, "Vzz_axis": "along c (towards a neighbouring Au)", "isotope": "197Au", "quadrupole_coupling_size_MHz": 12.1, "highest_NQR_line_MHz": 6.06}, "Al": {"Vzz_1e21_V_per_m2": -0.6, "asymmetry": 0.0, "isotope": "27Al", "quadrupole_coupling_size_MHz": 2.13, "highest_NQR_line_MHz": 0.639}}}, "structure": {"cell": {"a": 4.353, "c": 11.326}, "sites": [["Sr", "2a", 0, 0, 0], ["Au", "4e", 0, 0, 0.3729], ["Al", "4d", 0, 0.5, 0.25]], "relaxed_in": "r²SCAN", "starting_structure": "a calculated one from the Open Quantum Materials Database"}, "ground_state": {"method": "r²SCAN", "program": "dft", "energy_above_hull_meV_per_atom": 0, "magnetic_order": "none"}, "notes_on_the_results": {"notes": ["By Löwdin's projections in the DFT code, Au's d orbitals hold 9.59 electrons, and dxy + dx²−y² − (dxz + dyz)/2 − dz² is −0.04, with z along the axis of Vzz. These counts move charge from anions to cations, so they compare only between sites with like neighbours, and to about 0.03 electron. A positive imbalance makes Vzz more positive, but uneven p orbitals, which aren't counted, often outweigh it.", "The gradient at Au is less sure than the known error says. Those of linear gold(I) were 11 to 38% too small, and those of square-planar gold(III) up to 1.9 mm/s off, most of all where the measured one is near zero.", "At Sr and Al, a coarser mesh of k-points may change the gradient by up to a quarter, or by 0.04 × 10²¹ V/m² where it is small."]}, "run_times": {"this_property": ["r²SCAN single point with electric field gradients (5 atoms, 4,000 k-points): 28 s on 4 vCPUs (Intel Xeon).", "r²SCAN single point with electric field gradients on a coarser k-mesh as a check (5 atoms, 1,728 k-points): 28 s on 4 vCPUs (Intel Xeon).", "r²SCAN single point (5 atoms, 864 k-points): 16 s on 4 vCPUs (Intel Xeon).", "Together these used 4.8 vCPU-minutes."]}}